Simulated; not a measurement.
{"formula": "NpBr6Cl", "space_group": "C2/m", "property": "refractive index and optical absorption", "method": {"name": "r²SCAN+rVV10 by independent particles, moved to HSE06's gap, without excitons, local fields, phonons or spin–orbit coupling", "program": "dft", "known_error": "We have no test on magnets, and in our tests on 54 other crystals with direct gaps over 1.2 eV, it missed the refractive index measured below the gap by 3% on average."}, "notes": ["Spin–orbit coupling, which is left out, splits a partly filled f shell, and may change the gap and this spectrum markedly.", "The onsets share the error of HSE06's gap. We have no test on such magnets, and in our tests on four magnetic dioxides of actinides HSE06 missed the measured gap by 0.3 eV on average.", "The remaining notes are on the crystal's structure and ground state.", "A partly filled 5f shell has several states in r²SCAN, and a calculation can end in one that is up to 0.1 eV per atom above the lowest, with another gap and another ranking of the magnetic orders.", "The ground state's moments on neptunium are the spins alone, without the orbital moments that spin–orbit coupling brings. The real moments on neptunium, and their order, may be quite different, or they may vanish.", "r²SCAN puts the filled 5f levels of neptunium too high and the empty ones too low, so the real gap may be much wider than r²SCAN's, as it was by 1.5 to 2 eV in our tests of three dioxides.", "r²SCAN+rVV10 can choose the wrong magnetic order, or give one to a crystal that really has none."], "values": {"refractive_index_at_long_wavelengths": 2.09, "electronic_permittivity": 4.39, "refractive_index_at_589_nm": 2.53, "refractive_index_at_589_nm_by_polarisation": {"at 37° from a": 2.46, "at 11° from b": 2.51, "at 16° from c": 2.63}, "birefringence_at_long_wavelengths": 0.088, "birefringence_at_589_nm": 0.177, "abbe_number": null, "onset_of_direct_absorption_at_1_per_μm_eV": 1.88, "onset_above_band_gap_eV": 0.22, "onset_of_direct_absorption_at_10_per_μm_eV": 2.25, "direct_absorption_at_589_nm_per_μm": 5.2, "efficiency_of_an_ideal_solar_cell_0.5_μm_thick_by_direct_absorption_percent": 22.8}, "structure": {"cell": {"a": 12.427, "b": 10.212, "c": 5.328, "beta": 115.31}, "sites": [["Np", "2a", 0, 0, 0], ["Br", "4i", 0.469, 0, 0.677], ["Br", "8j", 0.1642, 0.182, 0.1614], ["Cl", "2c", 0, 0, 0.5]], "relaxed_in": "r²SCAN+rVV10", "starting_structure": "a calculated one from the Alexandria database"}, "ground_state": {"method": "r²SCAN+rVV10", "program": "dft", "energy_above_hull_meV_per_atom": 102, "magnetic_order": "antiferromagnetic"}, "notes_on_the_results": {"notes": ["Every transition is moved up by 0.78 eV, which makes the least direct gap 1.68 eV, as in HSE06. The band gap in HSE06 is 1.66 eV, and without phonons nothing is absorbed between the two.", "The transition across r²SCAN+rVV10's least direct gap is forbidden or nearly so: its Kane energy 2|p|²/m is under 0.01 eV. The first transition at that point whose mean Kane energy is 1 eV or more lies 2.63 eV higher.", "Some polarisation reaches 1 per μm at 1.82 eV, and at 1.99 eV all of them do, a spread of 0.17 eV. The first polarisation lies nearly perpendicular to the ac plane and the last at 17° from a, 82° apart.", "Up to 9 eV, the mean ε₂, smoothed by 0.1 eV, has 5 peaks, of which the lowest in energy and the most prominent are 4.2 at 2.4 eV, 2.6 at 4.7 eV, 3.2 at 6.1 eV and 2.3 at 7.6 eV.", "Light of 589 nm lies above the direct gap, so the index there is the real part of a complex one, which we haven't tested and which can change fast with the wavelength. The mean index doesn't rise from 656 nm to 486, where it is 2.49 and 2.17, so it has no Abbe number.", "Sunlight (AM1.5G) offers 23.7 mA/cm² above the band gap of 1.66 eV, of which a film 500 nm thick on a mirror, with no reflection at its front, absorbs 18.3. With only the radiative loss of a perfect absorber with that gap, a film's efficiency would be 22.8%.", "In a magnet one shift for all transitions is crude, and those within an ion's own shell, which colour many such crystals, are missing. Local fields would lower the index and the absorption most for light polarised perpendicular to its chains. With Np, spin–orbit coupling could lower the edge by anything from almost nothing to about 1.2 eV, and no value from this spectrum is corrected for that. If p, d or f levels of Np form a band edge, spin–orbit coupling mixes them, which can brighten a weak or forbidden transition, though not one that parity forbids, and can shrink the spread between polarisations. r²SCAN+rVV10 misplaces the f levels of Np, so the transitions from or to them are unreliable."]}, "run_times": {"this_property": ["HSE06 single point with band energies, 2 runs (32 atoms, 4 k-points, bands at 8 k-points, spin-polarised): 31 to 56 min each on 32 vCPUs (Intel Xeon).", "PBEsol+U single point, 2 runs (32 atoms, 3 k-points, spin-polarised): 3.1 to 24 min each on 4 vCPUs (Intel Xeon).", "PBEsol+U search for the lowest filling of the orbitals (32 atoms, 3 k-points, spin-polarised, light settings): 5.0 min on 16 vCPUs (Intel Xeon).", "r²SCAN+rVV10 single point with independent-particle optics, 2 runs (32 atoms, 40 k-points, spin-polarised): 8.3 min (1 k-point for the optics, 103 empty bands) and 2.9 h (252 empty bands, k·p interpolation between the k-points) on 16 vCPUs.", "r²SCAN+rVV10 single point with independent-particle optics, with its SCF unconverged (32 atoms, 40 k-points, 1 k-point for the optics, 103 empty bands, spin-polarised): 27 min on 16 vCPUs (Intel Xeon).", "Together these used 106 vCPU-hours."]}}